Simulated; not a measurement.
{"formula": "RuI3Cl", "space_group": "Cmcm", "property": "Mössbauer parameters", "of": {"nucleus": "99Ru"}, "method": {"name": "r²SCAN+rVV10", "program": "dft", "known_error": "In our tests its isomer shifts missed 11 measured ones by 0.06 mm/s on average, of a range of 1.9."}, "notes": ["The parameters are for atoms at rest. Velocities are for the γ ray of 89.4 keV. The coupling is eQVzz, for the excited level's tabulated quadrupole moment Q of +231 mb (Stone, IAEA, INDC(NDS)-0833, 2021).", "The hyperfine field rests on the calculated magnetic order, leaves out its orbital and dipolar parts, which can be as large, and isn't given as a value. In our tests on two oxides, with parallel spins, it was 0.9 and 2.9 times the measured one.", "The isomer shift is against Ru metal, from the density at the nucleus by a straight line that is fitted to the measured shifts of 11 sites. Four of those are complex ions, which we calculated in salts of our own choice. We haven't compared this nucleus's calculated couplings with measured ones.", "Spin–orbit coupling is left out, which can move the gradients at and beside I. In our tests it moved some heavy elements' by next to nothing, and Bi's in Bi₂Se₃ by over half.", "The gradients are those of the magnetic state, whose order, uneven filling of the orbitals or slight distortion can give a site a gradient or an asymmetry that the structure's symmetry forbids.", "The gradient at Ru depends on how its open d shell is filled, which spin–orbit coupling, left out here, can change. In our tests on four salts of Fe with nearly degenerate d orbitals, the splittings were mostly 1.6 to 3 times too large.", "The remaining notes are on the crystal's structure and ground state.", "Without a U, the gap in r²SCAN+rVV10 of a compound with moments on an open d shell can be several times too narrow.", "The magnetic orders were compared without spin–orbit coupling, which is strong on Ru, and can change which is lowest.", "r²SCAN+rVV10 can choose the wrong magnetic order, or give one to a crystal that really has none."], "caution": "The crystal's structure or ground state is in some doubt; see the notes after the results.", "structure": {"cell": {"a": 9.416, "b": 8.374, "c": 7.921}, "sites": [["Ru", "4c", 0, 0.0111, 0.25], ["I", "4c", 0, 0.3189, 0.25], ["I", "8e", 0.195, 0, 0], ["Cl", "4c", 0, 0.7307, 0.25]], "relaxed_in": "r²SCAN+rVV10", "starting_structure": "a calculated one from the Alexandria database"}, "values": {"sites": {"Ru": {"isomer_shift_mm_per_s": -0.51, "quadrupole_coupling_mm_per_s": 0.56, "Vzz_1e21_V_per_m2": 7.19, "asymmetry": 0.31, "Vzz_axis": "along b (along its bonds to Cl and I)", "contact_hyperfine_field_T": null}}}, "ground_state": {"method": "r²SCAN+rVV10", "program": "dft", "energy_above_hull_meV_per_atom": 28, "magnetic_order": "antiferromagnetic"}, "notes_on_the_results": {"notes": ["At Ru the calculation gives a contact hyperfine field of size 26.8 T.", "By Löwdin's projections, Ru's d orbitals hold 7.00 electrons, and dxy + dx²−y² − (dxz + dyz)/2 − dz² is +0.49, with z along the axis of Vzz. These counts move charge from anions to cations, so they compare only between sites with like neighbours, and to about 0.03 electron. A positive imbalance makes Vzz more positive, but uneven p orbitals, which aren't counted, often outweigh it.", "The remaining notes are on the crystal's structure and ground state.", "The ground state's band edges weren't searched for again with spin–orbit coupling, so its gap with that may be too wide."]}, "run_times": {"this_property": ["r²SCAN+rVV10 single point with electric field gradients (20 atoms, 64 k-points, spin-polarised): 58 s on 16 vCPUs (Intel Xeon).", "r²SCAN+rVV10 single point (20 atoms, 64 k-points, spin-polarised): 70 s on 16 vCPUs (Intel Xeon).", "Together these used 34 vCPU-minutes."]}}